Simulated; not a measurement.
{"material": "amorphous Ta₃₉Ti₃₃Zr₂₈ oxide", "family": "optical oxide films and glasses", "design": {"base": "Ta", "second": "Ti", "second_percent": 33, "third": "Zr", "third_percent": 28, "fourth": null, "fourth_percent": 0}, "nominal_atomic_percent": {"O": 68.7, "Ta": 12.21, "Ti": 10.33, "Zr": 8.76}, "method": "One cell of this glass, which learned potentials quenched from the melt and DFT then relaxed. One cell's values scatter about the glass's. Springs kept the hot anions from pairing. So fast a quench leaves more disorder than a real glass has, and the composition may really crystallise or unmix. VASP then calculated the cells in r²SCAN+rVV10 at one k-point, without spin. A learned potential proposes how the ions follow a strain or a field, and directions in which it slides are pinned. That can leave one cell's modulus a fifth too high. The moduli are Voigt's averages, an upper bound. Neighbours are counted within 1.32 times the cation's usual distance to its three nearest anions, and their means are over the cations. The mean bond length averages each kind of bond's median. The formation energy is from the elements' crystals and molecules, with no correction. The electrons' responses are plain r²SCAN's. The spectrum is of independent electrons on a finer mesh, with the empty bands raised by HSE06's shift. Tauc's line is fitted where α is 30,000 to 200,000 per cm, and no gap is given where it ends well below the cells' lowest transitions. The index is at 633 nm, from ε∞ in a finite field, with that spectrum's dispersion.", "check_against_measurements": {"summary": "Against measurements on dense films and bulk glasses of oxides and oxynitrides, this method's mean error, and its root-mean-square error in a change, were: density 1% low and 5% (45 cases); Young's modulus 18% low and 21% (29 cases); index 1% high and 3% (34 cases); dielectric constant κ 3% low and 37% (76 cases); Tauc gap 13% low and 23% (31 cases, and 1 with no value). Over amorphous materials of all sorts, they were 1% high and 2% for 50 bond lengths, and 1% high and 13% for 53 coordination numbers. No formation energy or thermal conductivity was compared.", "properties": {"density": {"bar": "met", "least_change_taken_as_resolved": "12%"}, "Young's modulus": {"bar": "missed, with an error in a change of 21% (23% among films), against a bar of 11% and 64% for predicting no change", "least_change_taken_as_resolved": "26%"}, "refractive index": {"bar": "missed, with an error in a change of 4.1% among films, against a bar of 3.5% and 19% for predicting no change", "least_change_taken_as_resolved": "7%"}, "dielectric constant κ": {"bar": "missed, with an error in a change of 37% (45% among films), against a bar of 15% and 90% for predicting no change", "least_change_taken_as_resolved": "57%"}, "Tauc gap": {"bar": "missed, with an error in a change of 23%, against a bar of 9% and 39% for predicting no change", "least_change_taken_as_resolved": "26%"}, "mean bond length": {"bar": "missed, with an error in a change of 2.7% among films, against a bar of 2% and 22% for predicting no change", "least_change_taken_as_resolved": "4%"}, "mean coordination number": {"bar": "missed, with an error in a change of 13% (15% among films), against a bar of 10% and 69% for predicting no change", "least_change_taken_as_resolved": "17%"}}}, "atoms_in_the_cell": {"O": 68, "Ta": 12, "Ti": 11, "Zr": 8}, "density_g_per_cm3": 5.895, "youngs_modulus_gpa": 92.425, "mean_coordination": 5.806, "mean_bond_length_angstrom": 2.003, "formation_energy_ev_per_atom": -3.259, "static_dielectric_constant": 19.17, "refractive_index": 2.191, "tauc_gap_ev": 4.366, "bulk_modulus_gpa": 78.503, "shear_modulus_gpa": 35.445, "electronic_dielectric_constant": 4.59, "hse06_gap_between_levels_at_gamma_ev": 4.414, "failures": [], "structure_from_the_learned_potential": {"cubic_cell_side_angstrom": 10.879, "positions_angstrom": {"O": [[6.914, 0.858, 4.384], [2.483, 1.701, 2.511], [2.837, 6.64, 9.22], [4.003, 0.343, 4.965], [3.852, 1.75, 10.455], [0.718, 5.743, 10.38], [3.374, 3.964, 8.493], [8.013, 8.469, 8.251], [0.63, 0.688, 4.727], [2.666, 4.83, 1.053], [9.838, 4.016, 8.944], [10.507, 8.796, 8.001], [9.824, 8.953, 1.57], [9.218, 9.292, 5.997], [6.005, 9.214, 2.412], [5.487, 7.782, 9.697], [4.761, 10.095, 7.806], [4.216, 7.451, 6.951], [8.853, 6.958, 2.294], [4.528, 2.017, 7.733], [7.428, 0.099, 6.731], [2.328, 2.525, 4.93], [0.566, 3.253, 1.5], [6.375, 5.773, 1.715], [9.571, 2.169, 3.567], [9.575, 5.084, 0.958], [7.285, 8.295, 0.548], [3.914, 8.261, 4.425], [4.005, 7.346, 1.395], [5.315, 5.305, 5.65], [10.181, 6.645, 5.235], [5.87, 9.606, 5.298], [7.323, 3.1, 2.335], [2.324, 8.981, 8.64], [0.121, 0.353, 2.105], [8.544, 1.696, 8.573], [4.431, 9.832, 0.031], [0.862, 8.907, 3.696], [0.54, 4.408, 4.14], [0.916, 6.699, 2.117], [3.145, 9.657, 2.484], [8.784, 10.331, 3.473], [0.378, 3.458, 6.588], [10.304, 1.119, 7.015], [8.202, 3.535, 6.407], [0.788, 8.449, 0.082], [1.503, 3.3, 9.842], [7.366, 5.68, 9.806], [7.274, 10.689, 9.488], [6.658, 2.748, 10.298], [4.591, 3.523, 2.935], [9.509, 7.312, 10.112], [1.912, 6.878, 5.054], [7.775, 5.201, 4.366], [4.809, 0.75, 2.61], [5.039, 2.627, 5.447], [8.141, 6.356, 6.902], [2.893, 4.952, 6.197], [7.784, 0.535, 1.316], [7.643, 8.26, 4.098], [9.453, 2.359, 0.084], [9.767, 10.741, 10.013], [5.994, 4.366, 7.789], [4.662, 4.924, 10.519], [2.049, 1.185, 7.692], [3.622, 5.99, 3.548], [0.247, 6.332, 7.467], [1.685, 0.157, 10.859]], "Ta": [[4.705, 9.839, 3.71], [4.106, 8.487, 8.471], [9.544, 2.906, 7.502], [2.614, 4.982, 10.101], [4.425, 3.86, 6.776], [10.337, 7.01, 1.02], [7.956, 1.489, 2.97], [3.891, 2.058, 3.804], [0.746, 5.51, 5.635], [0.076, 10.228, 0.441], [10.629, 3.796, 10.79], [7.863, 1.293, 10.396]], "Ti": [[7.722, 9.888, 5.057], [8.011, 8.69, 2.409], [9.597, 7.53, 6.783], [3.808, 6.505, 5.376], [6.174, 4.403, 9.653], [3.013, 2.147, 8.956], [10.737, 10.29, 3.676], [7.679, 7.522, 9.757], [5.308, 8.417, 0.643], [1.084, 1.679, 6.289], [7.248, 5.103, 6.041]], "Zr": [[4.45, 5.242, 1.879], [0.886, 7.575, 9.035], [3.404, 0.414, 1.006], [2.429, 7.715, 2.977], [0.705, 2.535, 3.298], [8.893, 10.346, 8.042], [5.462, 0.542, 6.487], [7.976, 5.032, 2.425]]}}, "structure_relaxed_by_dft": {"cubic_cell_side_angstrom": 10.835, "positions_angstrom": {"O": [[6.799, 0.806, 4.383], [2.464, 1.646, 2.511], [2.83, 6.708, 9.23], [4.004, 0.344, 4.958], [3.896, 1.722, 10.438], [0.714, 5.735, 10.335], [3.374, 3.971, 8.474], [8.061, 8.468, 8.076], [0.709, 0.606, 4.81], [2.647, 4.771, 1.051], [9.796, 4.032, 8.902], [10.5, 8.838, 7.903], [9.694, 8.876, 1.518], [9.415, 9.328, 5.713], [5.961, 9.127, 2.362], [5.518, 7.738, 9.593], [4.759, 10.102, 7.778], [4.121, 7.487, 6.944], [8.812, 6.89, 2.298], [4.544, 2.042, 7.714], [7.472, 0.045, 6.673], [2.319, 2.508, 4.924], [0.497, 3.2, 1.534], [6.368, 5.718, 1.644], [9.5, 2.072, 3.718], [9.516, 5.067, 0.902], [7.268, 8.227, 0.49], [3.861, 8.253, 4.414], [3.983, 7.295, 1.345], [5.27, 5.344, 5.66], [10.128, 6.58, 5.182], [5.841, 9.527, 5.305], [7.32, 3.047, 2.341], [2.279, 9.055, 8.63], [0.001, 0.293, 2.276], [8.483, 1.706, 8.516], [4.327, 9.696, 10.756], [0.83, 8.853, 3.684], [0.521, 4.331, 4.116], [0.888, 6.656, 2.1], [3.135, 9.606, 2.461], [8.653, 10.243, 3.407], [0.394, 3.459, 6.584], [10.291, 1.132, 7.028], [8.158, 3.531, 6.351], [0.791, 8.466, 0.138], [1.519, 3.296, 9.82], [7.396, 5.697, 9.723], [7.256, 10.627, 9.43], [6.64, 2.782, 10.27], [4.595, 3.492, 2.909], [9.516, 7.343, 10.003], [1.883, 6.842, 4.975], [7.691, 5.196, 4.33], [4.801, 0.727, 2.588], [5.031, 2.638, 5.418], [8.144, 6.342, 6.862], [2.851, 4.945, 6.176], [7.715, 0.533, 1.306], [7.589, 8.165, 4.1], [9.415, 2.343, 0.042], [9.704, 10.725, 10.039], [5.981, 4.383, 7.762], [4.65, 4.967, 10.462], [2.073, 1.164, 7.719], [3.65, 5.991, 3.526], [0.259, 6.376, 7.416], [1.62, 0.234, 0.079]], "Ta": [[4.708, 9.794, 3.709], [4.06, 8.525, 8.483], [9.495, 2.919, 7.466], [2.616, 5.009, 10.055], [4.401, 3.871, 6.75], [10.282, 6.974, 0.984], [7.91, 1.426, 3.0], [3.882, 2.039, 3.795], [0.75, 5.446, 5.587], [0.025, 10.229, 0.571], [10.608, 3.775, 10.737], [7.818, 1.287, 10.36]], "Ti": [[7.697, 9.792, 5.019], [7.946, 8.592, 2.381], [9.613, 7.524, 6.715], [3.769, 6.524, 5.368], [6.172, 4.434, 9.618], [3.047, 2.134, 8.949], [10.591, 10.131, 3.981], [7.679, 7.528, 9.615], [5.291, 8.336, 0.587], [1.124, 1.674, 6.31], [7.21, 5.112, 6.016]], "Zr": [[4.438, 5.202, 1.865], [0.872, 7.634, 9.018], [3.39, 0.365, 1.001], [2.413, 7.672, 2.935], [0.672, 2.413, 3.299], [8.932, 10.369, 8.024], [5.492, 0.563, 6.452], [7.955, 4.979, 2.397]]}}, "run_times": ["melt and quench on the learned potential PET-MAD-S 1.6 (with VASP's single points, to correct its pressure), 6 runs (96 to 99 atoms): 7,359 to 8,006 s each on 4 vCPUs (AMD EPYC).", "r²SCAN+rVV10 relaxation in VASP, 6 runs (96 to 99 atoms): 507 to 3,713 s each on 16 vCPUs (AMD EPYC).", "r²SCAN response to a field in VASP, 4 runs (99 atoms): 1,929 to 2,267 s each on 16 vCPUs (AMD EPYC).", "r²SCAN+rVV10 force constants in VASP, 4 runs (99 atoms): 800 to 965 s each on 16 vCPUs (AMD EPYC).", "r²SCAN+rVV10 elastic constants in VASP, 6 runs (96 to 99 atoms): 901 to 1,432 s each on 16 vCPUs (AMD EPYC).", "HSE06 levels in VASP, 4 runs (99 atoms): 171 to 311 s each on 16 vCPUs (AMD EPYC, Intel Xeon).", "r²SCAN optical spectrum in VASP, 4 runs (99 atoms): 910 to 1,138 s each on 16 vCPUs (AMD EPYC)."]}